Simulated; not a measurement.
{"formula": "NbH2", "space_group": "Fm-3m", "property": "shifts of the vibrations at Γ with pressure", "method": {"name": "harmonic modes at Γ, from force constants by perturbation theory in r²SCAN, in cells with 2% less and more volume, with the shape and atoms relaxed", "program": "The DFT code, with our own scripts for the modes and their slopes", "known_error": "In our only test on a metal, Sb, the slope was nearly twice the measured one, while in 14 insulators without moments, half of 62 measured slopes, all under 10 cm⁻¹ per GPa, were met within 0.4."}, "notes": ["A Grüneisen parameter is −d ln ν/d ln V, and a slope is that times the frequency over the bulk modulus, both at zero pressure and 0 K.", "In our tests on 20 non-magnetic metals in r²SCAN, 1.5 times the k-points along each axis changed the highest line's Grüneisen parameter by 3% or less in 18, and by 10 and 14% in the other two.", "In our tests, two codes' Grüneisen parameters differed by up to 0.15 for lines above 170 cm⁻¹, and mostly by up to 0.4 for those from 90 to 150, and none under 90 was compared.", "The k-points can move a metal's low modes far: in our tests a denser mesh raised one by half in one metal, and made a large imaginary one real in another."], "caution": "Some of these results are doubtful; see the notes after them.", "structure": {"cell": {"a": 4.547}, "sites": [["Nb", "4a", 0, 0, 0], ["H", "8c", 0.25, 0.25, 0.25]], "relaxed_in": "r²SCAN", "starting_structure": "a measured one from the Crystallography Open Database"}, "values": {"highest_mode_slope_cm-1_per_GPa": 8.1, "highest_mode_gruneisen_parameter": 1.17, "least_gruneisen_parameter_of_modes_from_50_cm-1": 1.17, "modes": [{"frequency_cm-1": 1058, "symmetry": "T1u", "allowed_in": "infrared", "gruneisen_parameter": 1.62, "slope_cm-1_per_GPa": 9.2, "kinetic_energy_and_motion": "H 98%"}, {"frequency_cm-1": 1294, "symmetry": "T2g", "allowed_in": "Raman", "gruneisen_parameter": 1.17, "slope_cm-1_per_GPa": 8.1, "kinetic_energy_and_motion": "H 100%"}], "bulk_modulus_GPa": 187}, "ground_state": {"method": "r²SCAN", "program": "dft", "energy_above_hull_meV_per_atom": 0, "magnetic_order": "none"}, "notes_on_the_results": {"notes": ["If it's really a metal, free electrons largely hide the infrared lines.", "A separate calculation of its harmonic spectrum, by frozen waves, found no imaginary mode at its own wavevectors."]}, "run_times": {"this_property": ["r²SCAN relaxation in a fixed cell, 3 runs (3 atoms, 21×21×21 k-mesh, 1 step): 5 s each on 4 vCPUs (AMD EPYC), summing to 15 s.", "r²SCAN DFPT Γ-point phonons with their ground state, 3 runs (3 atoms, 20×20×20 k-mesh): 24 to 29 s each on 16 vCPUs (Intel Xeon), summing to 79 s.", "Together these used 22 vCPU-minutes."]}}